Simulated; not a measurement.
{"formula": "RhIrIn2", "space_group": "P4/mmm", "property": "electric field gradients and quadrupole couplings", "method": {"name": "r²SCAN", "program": "our DFT code", "known_error": "These runs use's own PAW data, which differ from the ground state's."}, "notes": ["The gradients are for atoms at rest. Vzz is the tensor's principal value of largest size. A coupling is the size of eQVzz/h, for the isotope's tabulated quadrupole moment Q (Stone, IAEA, INDC(NDS)-0833, 2021).", "Spin–orbit coupling is left out, which can move the gradients at and beside Ir and In. In our tests it moved some heavy elements' by next to nothing, and Bi's in Bi₂Se₃ by over half."], "caution": "Some of these results are doubtful; see the notes after them.", "structure": {"cell": {"a": 4.588, "c": 3.156}, "sites": [["Rh", "1a", 0, 0, 0], ["Ir", "1c", 0.5, 0.5, 0], ["In", "2e", 0, 0.5, 0.5]], "relaxed_in": "r²SCAN", "starting_structure": "a calculated one from the Alexandria database"}, "values": {"sites": {"Rh": {"Vzz_1e21_V_per_m2": -0.11, "asymmetry": 0.0}, "Ir": {"Vzz_1e21_V_per_m2": -2.07, "asymmetry": 0.0, "Vzz_axis": "along c", "isotope": "191Ir", "quadrupole_coupling_size_MHz": 40.9, "highest_NQR_line_MHz": 20.4}, "In": {"Vzz_1e21_V_per_m2": -2.95, "asymmetry": 0.68, "isotope": "115In", "quadrupole_coupling_size_MHz": 55.0, "highest_NQR_line_MHz": 8.82}}}, "ground_state": {"method": "r²SCAN", "program": "our DFT code", "energy_above_hull_meV_per_atom": 52, "magnetic_order": "none"}, "repeats": [{"of": "a calculation of field gradients", "report": ["Electric field gradients at Ir, by VASP in r²SCAN, for the crystal at rest. Vzz is the tensor's principal value of largest size, in 10²¹ V/m², and η its asymmetry. C_Q is the size of eQVzz/h, for ¹⁹¹Ir, which has spin 3/2 and Q = +816 mb. Every atom is held where it was in our DFT code's calculation of the field gradients.", "Ir: Vzz = −3.60 along c and η = 0, so ¹⁹¹Ir has C_Q = 71.1 MHz and its NQR line at 35.6 MHz.", "Vzz at other sites: Rh −0.46, In −2.43.", "Spin–orbit coupling is left out, which can move the gradients at and beside Ir and In.", "The number of sites follows from the structure, which the repeat holds, so it isn't checked.", "In our repeats of about 150 crystals, VASP's gradients of over 10²¹ V/m² at Os to Hg differed in size from those of our DFT code by a median 19%, and were the larger four times in five."]}], "notes_on_the_results": {"notes": ["By Löwdin's projections in our DFT code, Ir's d orbitals hold 8.26 electrons, and dxy + dx²−y² − (dxz + dyz)/2 − dz² is +0.02, with z along the axis of Vzz. These counts move charge from anions to cations, so they compare only between sites with like neighbours, and to about 0.03 electron. A positive imbalance makes Vzz more positive, but uneven p orbitals, which aren't counted, often outweigh it.", "The gradient at Ir is less sure than the known error says.", "At Rh and In, a coarser mesh of k-points may change the gradient by up to a quarter, or by 0.04 × 10²¹ V/m² where it is small."]}, "run_times": {"this_property": ["Our DFT code, r²SCAN single point with electric field gradients (4 atoms, 14,450 k-points): 92 s on 4 vCPUs (Intel Xeon).", "Our DFT code, r²SCAN single point with electric field gradients on a coarser k-mesh as a check (4 atoms, 5,746 k-points): 22 s on 4 vCPUs (Intel Xeon).", "Our DFT code, r²SCAN single point (4 atoms, 3,000 k-points): 35 s on 4 vCPUs (Intel Xeon).", "Together these used 9.9 vCPU-minutes."]}}